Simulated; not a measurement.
{"property": "adsorption energy beyond DFT", "adsorbate": "InMe3", "adsorbate_name": "trimethylindium", "adsorbate_formula": "C3H9In", "surface": "bare cubic TaN(100), distorted", "series": ["Adsorption of the compounds MMe3 on bare cubic TaN(100), distorted, changing the central atom M", "Adsorption of InMe3 on the bare (100) faces of cubic nitrides and carbides, changing the compound"], "definition": "The energy of the slab with one adsorbate, less those of the relaxed clean slab and the free adsorbate, so that a negative one means binding. It has no zero-point, thermal or spin–orbit term.", "slab": "The slab was cut from the bulk crystal, with 3 atomic layers. The lowest is held at the bulk's places. The best arrangements from annealing with the learned potential PET-MAD-S were at most 0.01 eV lower in DFT. Its cell has 48 Ta and 48 N, and one adsorbate on one side, which is 0.65 per nm².", "structures": "A value beyond DFT is from single points on r²SCAN+rVV10's lattice and structures, and not at its own minimum. The structure with the adsorbate is the lowest found in which it stays whole, from poses that learned potentials proposed. Its In is bonded to 1 N of the surface; 2 of its C are each bonded to 1 Ta of the surface; 2 of its H are each bonded to 1 Ta of the surface.", "methods": {"RPA": "Exact exchange and the RPA's correlation on PBEsol's orbitals, with PAW, cutoffs of 570 eV for the orbitals and 200 eV for the response, and the DFT code's own corrections for that cutoff and for the mesh. It takes the whole slab, without spin, in a cell 22 Å high, with a shifted 2×2 mesh, and the free adsorbate in a box. The slab has Fermi–Dirac smearing of 0.1 eV.", "the functionals": "Plane-wave PAW DFT, with a dipole correction and Gaussian smearing of 0.2 eV, extrapolated to none. r²SCAN+rVV10 relaxed the slabs at a cutoff of 570 eV with a Γ-centred 3×3 mesh. rev-vdW-DF2 and vdW-DF2 each relaxed the lowest structure and its references again, with no search of its own (so a looser form may be lower in it) and with the slab scaled to its own lattice, at 510 eV (570 for vdW-DF2). The free adsorbate is in a box, at Γ with 0.01 eV of smearing, relaxed from a conformer that the learned potential OrbMol chose. The DFT code's cutoffs are the middle of a smooth edge, and its single points have its search for lower electronic states. The slab's runs have no spin."}, "known_errors": {"beyond DFT": "This sort of face and adsorbate is unchecked against measurements. In tests of convergence alone, a finer mesh or a higher response cutoff moved the RPA by 0.01 eV (1%) on average.", "the functionals": "Against 5 measured energies of small molecules on RuO₂, IrO₂ and TiN, r²SCAN+rVV10 failed our check. It missed them by 0.47 eV on average (41% of their mean), mostly binding too strongly. The other methods' errors in the energies were 31% in rev-vdW-DF2, 17% in vdW-DF2 and 36% in RPBE. None of those adsorbates had In. Against the RPA on its own structures, on Cu, Ru, Mo and TiN, r²SCAN+rVV10 bound molecules more strongly by 0.42 eV on average (44%, in 38 cases), and atoms and radicals by 0.45 eV (12%, in 17). rev-vdW-DF2 did so by 21% and 13%. In 70 random cases, two searches that were at least as thorough as this one differed by over 0.05 eV in five (by up to 1.2 eV, or about 50%), and in a sixth only one of them found a minimum with the molecule whole. So a lower structure is missed in a few per cent or more. In 25 cases, 1.3 to 2 times the area moved the energy by 0.02 eV on average (1%), and 0.19 at most. On ten metallic faces two more held layers moved CO's and O's energies by 0.06 eV on average (2%), and by 0.13 at most. "}, "notes": ["Real cubic TaN has vacancies. This perfect, thin slab distorts, which lifts one top N in four and lowers the energy by about 0.17 eV for each top Ta. That pattern is this cell's, not a measured one, and an adsorbate can change it.", "The energies here count from a higher, metastable form.", "In r²SCAN+rVV10 the search also met a lower product of a reaction, so the whole adsorbate is at best metastable."], "adsorption_energy_eV": {"RPA": -1.31, "r²SCAN+rVV10": -1.67, "rev-vdW-DF2": -1.24, "vdW-DF2": -0.69}, "agreement": "All the methods agree on the sign.", "structure": {"about": "In Å, from the slab's nearest atom, with z along the outward normal.", "cell_ang": [[12.409, 0.0, 0.0], [0.0, 12.409, 0.0], [0.0, 0.0, 26.0]], "adsorbate": ["In -2.99 -3.14 2.09", "C -4.90 -3.13 3.13", "H -4.70 -3.14 4.20", "H -5.49 -4.01 2.87", "H -5.48 -2.24 2.88", "C -1.74 -1.31 2.39", "H -2.43 -0.54 2.73", "H -0.97 -0.79 1.81", "H -1.16 -1.68 3.24", "C -1.76 -4.97 2.39", "H -1.20 -4.61 3.26", "H -2.45 -5.76 2.70", "H -0.97 -5.47 1.81"], "nearest_atoms_of_the_slab": ["N 0.00 0.00 0.00", "N 0.00 -6.27 0.00", "N -3.24 -3.14 -0.17", "Ta -1.54 -1.52 -0.27", "Ta -1.54 -4.75 -0.27", "N -3.17 -6.27 -0.15", "N -0.12 -3.14 0.13", "N -3.17 0.00 -0.15", "N -6.31 -3.14 -0.03", "Ta -1.51 1.62 -0.31", "Ta -1.51 -7.89 -0.31", "Ta 1.41 -4.59 -0.31", "Ta 1.41 -1.69 -0.31", "Ta -4.91 -4.82 -0.31", "Ta -4.91 -1.45 -0.31", "N -6.29 -0.01 0.43", "N -6.29 -6.26 0.43"]}, "run_times": ["the RPA on PBEsol's orbitals, in the DFT code, 2 runs (96 to 109 atoms): 456 to 467 s each on one H200.", "the RPA on PBEsol's orbitals, for the free adsorbate, in the DFT code (13 atoms): 40 s on one H200."]}